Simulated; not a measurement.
{"material": "amorphous Ta₅₂Y₄₈ oxide", "family": "amorphous high-κ oxides", "design": {"base": "Y", "second": "Ta", "second_percent": 52, "third": null, "third_percent": 0, "fourth": null, "fourth_percent": 0, "nitrogen": 0}, "nominal_atomic_percent": {"O": 66.89, "Ta": 17.22, "Y": 15.89}, "method": "One cell of this glass, which learned potentials quenched from the melt and DFT then relaxed. One cell's values scatter about the glass's. Springs kept the hot anions from pairing. So fast a quench leaves more disorder than a real glass has, and the composition may really crystallise or unmix. VASP then calculated the cells in r²SCAN+rVV10 at one k-point, without spin. A cell counts as relaxed if no force is over 0.15 eV/Å. A learned potential proposes how the ions follow a strain or a field, and directions in which it slides are pinned. That can leave one cell's modulus a fifth too high. The moduli are Voigt's averages, an upper bound. Neighbours are counted within 1.32 times the cation's usual distance to its three nearest anions, and their means are over the cations. The mean bond length averages each kind of bond's median. The formation energy is from the elements' crystals and molecules, whose runs had their own cutoff and k-meshes, with no correction. The electrons' responses are plain r²SCAN's. The spectrum is of independent electrons on a finer mesh, with the empty bands raised by HSE06's shift. Tauc's line is fitted where α is 30,000 to 200,000 per cm, and no gap is given where it ends well below the cells' lowest transitions. The index is at 633 nm, from ε∞ in a finite field, with that spectrum's dispersion.", "check_against_measurements": {"summary": "Against measurements on dense films and bulk glasses of oxides and oxynitrides, this method's mean error, and its root-mean-square error in a change, were: density 1% low and 5% (45 cases); Young's modulus 18% low and 21% (29 cases); index 1% high and 3% (34 cases); dielectric constant κ 3% low and 37% (76 cases); Tauc gap 13% low and 23% (31 cases, and 1 with no value). Over amorphous materials of all sorts, they were 1% high and 2% for 50 bond lengths, and 1% high and 13% for 53 coordination numbers. No formation energy or thermal conductivity was compared.", "properties": {"density": {"bar": "met", "least_change_taken_as_resolved": "12%"}, "Young's modulus": {"bar": "missed, with an error in a change of 21% (23% among films), against a bar of 11% and 64% for predicting no change", "least_change_taken_as_resolved": "26%"}, "refractive index": {"bar": "missed, with an error in a change of 4.1% among films, against a bar of 3.5% and 19% for predicting no change", "least_change_taken_as_resolved": "7%"}, "dielectric constant κ": {"bar": "missed, with an error in a change of 37% (45% among films), against a bar of 15% and 90% for predicting no change", "least_change_taken_as_resolved": "57%"}, "Tauc gap": {"bar": "missed, with an error in a change of 23%, against a bar of 9% and 39% for predicting no change", "least_change_taken_as_resolved": "26%"}, "mean bond length": {"bar": "missed, with an error in a change of 2.7% among films, against a bar of 2% and 22% for predicting no change", "least_change_taken_as_resolved": "4%"}, "mean coordination number": {"bar": "missed, with an error in a change of 13% (15% among films), against a bar of 10% and 69% for predicting no change", "least_change_taken_as_resolved": "17%"}}}, "atoms_in_the_cell": {"O": 69, "Ta": 18, "Y": 16}, "density_g_per_cm3": 6.978, "youngs_modulus_gpa": 109.588, "mean_coordination": 6.412, "mean_bond_length_angstrom": 2.152, "formation_energy_ev_per_atom": -3.436, "static_dielectric_constant": 20.738, "refractive_index": 2.07, "tauc_gap_ev": 4.947, "bulk_modulus_gpa": 90.926, "shear_modulus_gpa": 42.177, "electronic_dielectric_constant": 4.136, "hse06_gap_between_levels_at_gamma_ev": 4.926, "failures": [], "structure_from_the_learned_potential": {"cubic_cell_side_angstrom": 11.157, "positions_angstrom": {"O": [[10.926, 8.32, 7.276], [2.358, 4.694, 9.445], [9.275, 9.128, 0.179], [2.068, 3.013, 1.34], [7.27, 6.611, 0.675], [0.245, 7.197, 4.669], [7.762, 4.59, 2.332], [0.852, 10.723, 7.794], [8.88, 3.203, 8.246], [9.589, 6.538, 2.575], [6.816, 6.256, 4.51], [2.451, 8.72, 6.4], [10.05, 5.117, 5.06], [2.225, 0.577, 0.002], [4.272, 1.251, 1.717], [4.898, 4.091, 1.95], [2.627, 7.051, 8.324], [10.569, 4.051, 2.024], [8.793, 3.952, 10.897], [0.413, 0.654, 1.795], [7.653, 8.56, 7.925], [5.166, 0.024, 9.735], [2.549, 9.847, 9.425], [10.127, 0.107, 5.07], [5.546, 6.979, 2.348], [7.752, 10.259, 4.819], [3.677, 7.985, 0.808], [9.431, 1.52, 0.666], [3.18, 11.089, 5.39], [5.102, 9.662, 4.243], [6.906, 5.137, 9.204], [1.103, 9.851, 4.338], [3.022, 7.724, 3.883], [2.937, 10.424, 2.388], [7.265, 0.92, 6.368], [6.659, 1.073, 3.625], [2.912, 1.445, 8.695], [8.028, 10.688, 9.303], [8.887, 2.513, 5.891], [4.797, 3.377, 9.872], [9.1, 5.788, 7.417], [9.027, 2.189, 3.345], [7.876, 8.317, 3.039], [3.838, 4.739, 6.719], [11.118, 9.202, 1.92], [8.927, 7.926, 5.46], [0.695, 5.791, 7.055], [10.795, 4.601, 9.019], [10.762, 10.843, 10.217], [1.124, 2.538, 6.367], [6.945, 2.434, 1.306], [4.788, 5.921, 10.945], [5.853, 9.501, 0.858], [8.966, 10.749, 2.525], [1.507, 4.813, 4.342], [5.626, 10.027, 7.116], [1.961, 1.713, 3.842], [4.73, 2.527, 4.361], [1.114, 6.389, 2.215], [6.894, 1.965, 8.982], [5.149, 2.068, 7.159], [5.549, 8.326, 9.698], [0.584, 7.941, 9.583], [4.077, 5.345, 4.295], [5.261, 6.923, 6.625], [0.654, 5.797, 10.982], [6.613, 4.142, 6.376], [0.224, 2.056, 9.532], [9.314, 6.802, 9.973]], "Ta": [[4.782, 1.763, 8.97], [10.206, 6.82, 6.19], [7.327, 2.621, 7.202], [5.421, 2.416, 2.57], [11.134, 5.484, 3.394], [8.785, 5.178, 9.263], [10.177, 10.604, 1.07], [2.969, 9.605, 4.095], [7.489, 6.532, 2.66], [5.432, 5.412, 5.587], [8.871, 3.071, 1.755], [1.065, 5.976, 9.11], [1.368, 0.548, 9.469], [1.641, 8.846, 8.08], [2.142, 1.296, 2.042], [8.482, 0.925, 4.737], [6.417, 9.755, 8.765], [5.54, 7.609, 0.419]], "Y": [[2.824, 3.304, 5.2], [3.761, 10.13, 0.225], [3.41, 6.176, 2.282], [2.43, 6.596, 5.727], [9.062, 1.479, 9.737], [6.756, 10.137, 2.721], [5.266, 0.433, 5.447], [6.797, 8.476, 5.756], [10.094, 9.209, 3.964], [1.06, 0.464, 5.69], [4.339, 5.521, 8.815], [9.557, 8.95, 9.152], [6.36, 4.381, 0.162], [0.589, 3.661, 11.096], [10.598, 3.76, 6.817], [10.622, 7.366, 0.756]]}}, "structure_relaxed_by_dft": {"cubic_cell_side_angstrom": 11.123, "positions_angstrom": {"O": [[10.909, 8.301, 7.248], [2.368, 4.681, 9.41], [9.213, 9.124, 0.198], [2.142, 3.064, 1.387], [7.229, 6.571, 0.671], [0.262, 7.146, 4.654], [7.756, 4.57, 2.36], [0.838, 10.698, 7.759], [8.843, 3.227, 8.228], [9.576, 6.521, 2.571], [6.776, 6.259, 4.496], [2.458, 8.718, 6.356], [10.001, 5.101, 5.053], [2.227, 0.643, 11.12], [4.266, 1.244, 1.709], [4.902, 4.103, 1.961], [2.619, 7.039, 8.268], [10.558, 4.027, 1.997], [8.716, 3.927, 10.871], [0.402, 0.715, 1.762], [7.633, 8.52, 7.902], [5.136, 0.014, 9.686], [2.513, 9.836, 9.413], [10.064, 0.009, 5.121], [5.54, 6.996, 2.345], [7.627, 10.226, 4.801], [3.659, 7.991, 0.819], [9.337, 1.465, 0.673], [3.17, 11.08, 5.372], [5.063, 9.641, 4.173], [6.848, 5.16, 9.173], [1.089, 9.808, 4.31], [3.021, 7.7, 3.858], [2.893, 10.421, 2.373], [7.257, 0.895, 6.345], [6.651, 1.082, 3.594], [2.898, 1.454, 8.631], [7.982, 10.659, 9.269], [8.906, 2.459, 5.899], [4.772, 3.369, 9.859], [9.056, 5.786, 7.413], [9.033, 2.181, 3.347], [7.882, 8.306, 3.018], [3.843, 4.71, 6.72], [0.003, 9.198, 1.881], [8.909, 7.92, 5.448], [0.683, 5.769, 7.047], [10.755, 4.606, 9.024], [10.746, 10.811, 10.196], [1.119, 2.494, 6.397], [6.926, 2.435, 1.301], [4.718, 5.903, 10.948], [5.844, 9.49, 0.794], [8.968, 10.731, 2.585], [1.47, 4.732, 4.392], [5.59, 9.977, 7.082], [1.93, 1.707, 3.846], [4.727, 2.528, 4.361], [1.144, 6.344, 2.23], [6.863, 1.975, 8.958], [5.147, 2.069, 7.116], [5.508, 8.238, 9.63], [0.589, 7.917, 9.562], [4.031, 5.322, 4.28], [5.222, 6.896, 6.615], [0.68, 5.774, 10.971], [6.63, 4.123, 6.294], [0.208, 2.067, 9.498], [9.286, 6.785, 9.979]], "Ta": [[4.773, 1.768, 8.935], [10.169, 6.782, 6.179], [7.307, 2.611, 7.158], [5.414, 2.409, 2.572], [11.119, 5.436, 3.392], [8.742, 5.163, 9.25], [10.137, 10.599, 1.066], [2.965, 9.577, 4.079], [7.481, 6.51, 2.654], [5.398, 5.38, 5.563], [8.853, 3.062, 1.747], [1.068, 5.967, 9.086], [1.365, 0.559, 9.422], [1.633, 8.831, 8.036], [2.145, 1.312, 2.044], [8.471, 0.885, 4.711], [6.375, 9.708, 8.735], [5.515, 7.594, 0.41]], "Y": [[2.824, 3.249, 5.253], [3.735, 10.124, 0.228], [3.43, 6.125, 2.236], [2.417, 6.575, 5.687], [9.012, 1.486, 9.704], [6.739, 10.105, 2.681], [5.27, 0.411, 5.419], [6.775, 8.424, 5.736], [10.089, 9.134, 3.931], [1.036, 0.45, 5.66], [4.366, 5.573, 8.779], [9.515, 8.931, 9.129], [6.313, 4.349, 0.152], [0.7, 3.646, 11.049], [10.583, 3.737, 6.816], [10.628, 7.354, 0.747]]}}, "run_times": ["melt and quench on the learned potential PET-MAD-S 1.6 (with VASP's single points, to correct its pressure), 6 runs (102 to 103 atoms): 6,315 to 9,760 s each on 4 vCPUs (AMD EPYC).", "r²SCAN+rVV10 relaxation in VASP, 6 runs (102 to 103 atoms): 449 to 1,371 s each on 16 vCPUs (AMD EPYC, Intel Xeon).", "r²SCAN response to a field in VASP, 4 runs (102 to 103 atoms): 1,444 to 2,786 s each on 16 vCPUs (AMD EPYC, Intel Xeon).", "r²SCAN+rVV10 force constants in VASP, 4 runs (102 to 103 atoms): 737 to 993 s each on 16 vCPUs (AMD EPYC, Intel Xeon).", "r²SCAN+rVV10 elastic constants in VASP, 6 runs (102 to 103 atoms): 1,051 to 1,354 s each on 16 vCPUs (AMD EPYC, Intel Xeon).", "HSE06 levels in VASP, 4 runs (102 to 103 atoms): 254 to 581 s each on 16 vCPUs (AMD EPYC, Intel Xeon).", "r²SCAN optical spectrum in VASP, 4 runs (102 to 103 atoms): 654 to 1,527 s each on 16 vCPUs (AMD EPYC, Intel Xeon)."]}